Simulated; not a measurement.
{"formula": "Sr3Pd6Sn2", "space_group": "Im-3m", "property": "electric field gradients and quadrupole couplings", "method": {"name": "r²SCAN", "program": "our DFT code", "known_error": "In our tests on 74 crystals, 83 quadrupole couplings of various elements lay typically 10% from the measured ones, and within 25% four times in five, though small ones can be far off."}, "notes": ["The gradients are for atoms at rest. Vzz is the tensor's principal value of largest size. A coupling is the size of eQVzz/h, for the isotope's tabulated quadrupole moment Q (Stone, IAEA, INDC(NDS)-0833, 2021).", "Spin–orbit coupling is left out, which can move the gradients at and beside Sn. In our tests it moved some heavy elements' by next to nothing, and Bi's in Bi₂Se₃ by over half.", "The gradient at Pd is what is left of large parts that cancel. In our repeats of gradients over 0.3 × 10²¹ V/m² that passed our other checks, our DFT code's and VASP's sizes differed by over a quarter at 3 of 36 sites of Pd and 12 of 55 of Pt."], "caution": "Some of these results are doubtful; see the notes after them.", "values": {"sites": {"Sr": {"Vzz_1e21_V_per_m2": 8.72, "asymmetry": 0.0, "isotope": "87Sr", "quadrupole_coupling_size_MHz": 64.3, "highest_NQR_line_MHz": 10.7}, "Pd": {"Vzz_1e21_V_per_m2": 7.57, "asymmetry": 0.86, "Vzz_axis": "along ⟨110⟩", "isotope": "105Pd", "quadrupole_coupling_size_MHz": 121, "highest_NQR_line_MHz": 32.7}, "Sn": {"Vzz_1e21_V_per_m2": 8.68, "asymmetry": 0.0}}}, "structure": {"cell": {"a": 9.981}, "sites": [["Sr", "12e", 0.306, 0, 0], ["Pd", "24h", 0, 0.3241, 0.3241], ["Sn", "8c", 0.25, 0.25, 0.25]], "relaxed_in": "r²SCAN", "starting_structure": "a calculated one from the Alexandria database"}, "ground_state": {"method": "r²SCAN", "program": "our DFT code", "energy_above_hull_meV_per_atom": 49, "magnetic_order": "none"}, "notes_on_the_results": {"notes": ["By Löwdin's projections, Pd's d orbitals hold 9.39 electrons, and dxy + dx²−y² − (dxz + dyz)/2 − dz² is −0.10, with z along the axis of Vzz. These counts move charge from anions to cations, so they compare only between sites with like neighbours, and to about 0.03 electron. A positive imbalance makes Vzz more positive, but uneven p orbitals, which aren't counted, often outweigh it.", "At Sr and Sn, a coarser mesh of k-points may change the gradient by up to a quarter, or by 0.04 × 10²¹ V/m² where it is small.", "Where the asymmetry is near 1, Vzz's sign and axis say little."]}, "run_times": {"this_property": ["Our DFT code, r²SCAN single point with electric field gradients (22 atoms, 8×8×8 k-mesh): 27 s on 16 vCPUs (Intel Xeon).", "Our DFT code, r²SCAN single point with electric field gradients (22 atoms, 6×6×6 k-mesh): 73 s on 4 vCPUs (Intel Xeon).", "Our DFT code, r²SCAN single point (22 atoms, 6×6×6 k-mesh): 62 s on 4 vCPUs (Intel Xeon).", "Together these used 16 vCPU-minutes."]}}